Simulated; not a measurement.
{"formula": "C6H3N2SBr", "space_group": "P-1", "property": "relaxed structure and formation energy", "method": {"name": "r²SCAN+rVV10", "program": "dft", "known_error": "On molecular and organic crystals with hydrogen in our tests, none with a Hubbard U, it put 14 formation energies 0.1 eV per atom below their measured enthalpies, and made volumes 5% too small, on average. Its competing phases and elements may have used any of our builds. Put on one zero, their energies agreed within 0.13 meV per atom in nine of ten, but about one magnetic run in fifty ended in another state."}, "notes": ["The hull is built from a list of measured and predicted phases of these elements, in the same method. Most of those were relaxed by a learned potential and then loosely by DFT, which in a few left the potential's cell as it was.", "The formation energy leaves out zero-point energy, which matters with so much hydrogen.", "The cohesive energy is relative to free atoms, and not to free molecules.", "An organic compound can lie far above the hull and still keep, since its bonds change only over high barriers.", "A label such as C1 counts that element's sites, in the structure's order.", "The formation energy is relative to graphite, H₂ molecules, N₂ molecules, orthorhombic S₈ and solid Br₂.", "Our list of phases has no other structure of this formula, so none was compared.", "In a crystal of molecules, the gap in r²SCAN+rVV10 was typically 35 to 45% narrower than by G₀W₀ in our tests."], "values": {"formation_energy_eV_per_atom": 0.118, "energy_above_hull_meV_per_atom": 332, "cohesive_energy_eV_per_atom": 5.07, "band_gap_eV": 2.56, "gap_is_direct": false, "least_direct_gap_eV": 2.61, "density_g_per_cm3": 2.18, "volume_Å3_per_atom": 12.59, "magnetic_order": "none", "dimensions_of_bonding": 0, "is_polar": false, "nearest_neighbours_Å": {"C–H": 1.08, "C–N": 1.34, "C–C": 1.37, "N–S": 1.61, "C–Br": 1.89}, "neighbours": {"C1, C2 and C4": "1 H at 1.08 Å and 2 C at 1.37 to 1.42 Å (C–C–C 118 to 122°)", "C3": "2 C at 1.37 and 1.41 Å (119° apart) and 1 Br at 1.89 Å", "C5 and C6": "1 N at 1.34 to 1.35 Å and 2 C at 1.41 to 1.44 Å", "H1, H2 and H3": "1 C at 1.08 Å", "N1 and N2": "1 C at 1.34 to 1.35 Å and 1 S at 1.61 Å (C–N–S 106°)", "S": "2 N at 1.61 Å (101° apart)", "Br": "1 C at 1.89 Å"}, "lowest_mixture_of_other_formulas": [{"formula": "C", "share_of_atoms": 0.462}, {"formula": "NH4Br", "space_group": "P-43m", "share_of_atoms": 0.346, "formation_energy_eV_per_atom": -0.6, "structure_is_from": "the Materials Project"}, {"formula": "N2", "space_group": "P4_2/mnm", "share_of_atoms": 0.096, "formation_energy_eV_per_atom": -0.047, "structure_is_from": "the Materials Project"}, {"formula": "S", "share_of_atoms": 0.058}, {"formula": "S2Br2", "space_group": "Aea2", "share_of_atoms": 0.038, "formation_energy_eV_per_atom": -0.05, "structure_is_from": "the Materials Project"}], "energy_above_that_mixture_meV_per_atom": 332}, "measured": ["Measured at 293 K: a = 7.107 Å, b = 7.197 Å, c = 7.635 Å, α = 68.75°, β = 76.41° and γ = 69.88° (Anderson et al., Physical Chemistry Chemical Physics, 2021; COD 7243961). The relaxed volume is 3.5% smaller. In the measured cell, the relaxed fractional coordinates put every atom but H within 0.04 Å of its measured place, and every H within 0.21 Å. A measured place of H is often rough, above all where it was found with X-rays, which hardly see H and put it too near the atom that it is bonded to.", "Measured: volume 13.04 Å³/atom (293 K, diffraction)."], "structure": {"cell": {"a": 6.982, "b": 7.142, "c": 7.582, "alpha": 68.84, "beta": 76.25, "gamma": 69.36}, "sites": [["C", "2i", 0.1661, 0.0702, 0.2378], ["C", "2i", 0.1914, 0.2553, 0.0927], ["C", "2i", 0.2012, 0.8892, 0.1953], ["C", "2i", 0.2539, 0.2609, 0.9057], ["C", "2i", 0.2625, 0.8874, 0.0043], ["C", "2i", 0.2908, 0.0762, 0.8589], ["H", "2i", 0.1224, 0.0733, 0.3839], ["H", "2i", 0.1641, 0.3949, 0.1322], ["H", "2i", 0.2769, 0.4016, 0.7961], ["N", "2i", 0.3053, 0.7253, 0.9374], ["N", "2i", 0.3563, 0.0499, 0.6852], ["S", "2i", 0.378, 0.8088, 0.7125], ["Br", "2i", 0.1789, 0.6375, 0.3869]], "relaxed_in": "r²SCAN+rVV10", "before_relaxation": {"source": "a measured one from the Crystallography Open Database", "space_group": "P-1", "cell": {"a": 7.107, "b": 7.197, "c": 7.635, "alpha": 68.75, "beta": 76.41, "gamma": 69.88}, "sites": [["C", "2i", 0.1668, 0.0695, 0.2329], ["C", "2i", 0.1932, 0.2536, 0.0892], ["C", "2i", 0.1999, 0.8906, 0.1932], ["C", "2i", 0.2562, 0.2577, 0.9046], ["C", "2i", 0.264, 0.8879, 0.0022], ["C", "2i", 0.2926, 0.0725, 0.8595], ["H", "2i", 0.1258, 0.0714, 0.3573], ["H", "2i", 0.1671, 0.3738, 0.1212], ["H", "2i", 0.2747, 0.3784, 0.8113], ["N", "2i", 0.3058, 0.7244, 0.9389], ["N", "2i", 0.3593, 0.0465, 0.6856], ["S", "2i", 0.3797, 0.8067, 0.7142], ["Br", "2i", 0.1757, 0.6412, 0.3841]]}}, "notes_on_the_results": {"notes": ["DFT reaches this structure both by itself and after a learned potential has taken the relaxation's first steps. No distortion of lower symmetry was looked for, except any that an order of spins or orbitals brings, so the crystal may be unstable against one.", "The strongest bonds, judged by their lengths, form separate C₆H₃N₂SBr groups, and the shortest contact between those is H–H at 2.37 Å. Between atoms other than H it is N–S at 3.16 Å.", "No moments survive from a start with parallel spins.", "The band gap is indirect, from Γ to the zone-boundary point k = (0.5, 0.5, 0). The least direct gap lies at a point near k = (0.21, 0.1, 0.08). Here k is in the reciprocal axes of the conventional cell."]}, "run_times": {"relaxation_and_ground_state": ["The learned potential PET-MAD, first guess at the structure, which DFT may not use (26 atoms): 18 s on 4 vCPUs (Intel Xeon).", "r²SCAN+rVV10 single point, 2 runs (26 atoms, 36 k-points, spin-polarised): 8 to 11 s each on 16 vCPUs (AMD EPYC).", "r²SCAN+rVV10 relaxation, 5 runs (26 atoms): from 7 s (36 k-points, 2 steps) to 22 s (36 k-points, 15 steps) on 16 vCPUs (AMD EPYC), summing to 65 s.", "r²SCAN+rVV10 single point with band energies, 3 runs (26 atoms, 36 k-points): from 7 s (bands at 15 k-points) to 11 s (bands at 145 k-points) on 16 vCPUs (AMD EPYC), summing to 28 s.", "Together these used 31 vCPU-minutes."]}}